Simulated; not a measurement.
{"material": "amorphous Al₂O₃ on Ge", "family": "amorphous insulators on silicon, germanium and other cubic channels", "design": {"channel": "Ge", "host": "Al", "guest": "Al", "share": 0.3, "nitrogen": 0}, "what": "one periodic stack of amorphous Al₂O₃ and Ge(001), with two interfaces", "formula": "Al60Ge88O106", "method": "A stack is periodic, with two abrupt interfaces on Ge(001), and has no native oxide, interlayer, hydrogen or fixed charge. The insulator has just enough extra anions to take the electrons of the faces' cut bonds. The insulator was melted and quenched between the faces by the learned potential PET-MAD, with every mass set to 25 u, under restraints that keep the channel whole, its back bonds free of anions, the anions apart and the film unpolarised. Then r²SCAN relaxed it for up to about eight steps at one k-point, with the channel's inner planes held, and lined up the two sides by the potentials at their atoms. The insulator's edges are medians over 6 cells of the glass alone, which PET-MAD quenched and r²SCAN relaxed. They are from PBE0 with 1/ε∞ of exact exchange, in one snapshot of PET-MAD's zero-point and 300 K vibrations. The channel's edges are HSE06's at r²SCAN's lattice, with the valence edge raised as spin–orbit coupling raises r²SCAN's. The code is our DFT code, but for the channel's lattice and spin–orbit shift and the glass's ε∞, which are VASP's.", "check_against_measurements": {"summary": "This method failed its check, against internal photoemission from one group on 12 channels and photoemission from seven groups on silicon. Between channels, a change in the insulator's conduction edge over the channel's valence edge was 0.68 eV off (root mean square), where 0.5 was allowed and predicting no change gives 0.70. A change of insulator was 0.69 eV off for electrons, against 0.64, and 0.87 for holes, against 0.92. Without silica, both were about twice as far off as predicting no change. Against internal photoemission, the conduction edges of insulators other than silica lay 0.5 eV too low on silicon, on average, and 0.5 eV too high on germanium. Barriers for holes were 0.7 eV too high on average, and Al₂O₃'s and HfO₂'s on silicon 0.9 to 2.3 eV too high. Nine of the alloy channels weren't compared, SiGe among them. The channel's gap, which the barrier for electrons subtracts, is unchecked, as are the density, the permittivity and the bonds.", "properties": {}}, "caveats": ["The potential feels no long-range field, and it sets where the ions near the interface end up, and so the interface's dipole. Melting eight pairs again in r²SCAN moved their mean barriers by up to 0.7 eV, and the standard errors leave that out.", "A stack has a gap if r²SCAN gives it over 0.3 eV at its one k-point. The others are averaged in, and the mean is unsound if they are the majority.", "By our own rule, a cell is partly crystallised if its cations' strongest Bragg peak is over half a perfect crystal's. Glassy ones have 0.15 to 0.4 of it, and some lie between.", "The hybrid's gaps of these glasses can miss those of real films by about 2 eV either way. Silica's is 9.9 eV against a measured 8.9 (Afanas'ev and Stesmans, 2000)."], "against_photoemission": "In this design's mean, the insulator's conduction edge over the channel's valence edge is 0.47 eV above one group's measured value, and the barrier for holes is 0.73 eV above what follows from that group's gap of the insulator.", "this_stack": {"electron_barrier_ev": 3.27, "hole_barrier_ev": 3.361, "r2scan_gap_at_one_k_point_ev": 0.823}, "mean_of_all_stacks": {"electron_barrier_ev": 2.698, "hole_barrier_ev": 3.934, "percent_with_a_gap": 90.0}, "partly_crystallised": false, "strongest_bragg_peak_of_the_cations": 0.161, "mean_atom_of_the_channel_faces": {"bonds_to_insulator_anions": 2.0, "bonds_to_insulator_cations": 0.125, "bonds_along_the_face": 0.0, "share_with_under_four_bonds": 0.0}, "largest_force_left_ev_angstrom": 0.063, "quench_ps": 13.8, "structure_from_learned_potential": {"lattice_angstrom": [[11.361, 0.0, 0.0], [0.0, 11.361, 0.0], [0.0, 0.0, 31.808]], "sites_fractional": [["Ge", 0.049, 0.0239, 0.457], ["Ge", 0.2451, 0.2428, 0.4404], ["Ge", 0.9889, 0.4927, 0.4384], ["Ge", 0.2131, 0.7001, 0.457], ["Ge", 0.5223, 0.0284, 0.4436], ["Ge", 0.7731, 0.1992, 0.4563], ["Ge", 0.5257, 0.5049, 0.4481], ["Ge", 0.7418, 0.7344, 0.4371], ["Ge", 0.1224, 0.3703, 0.3982], ["Ge", 0.382, 0.1291, 0.3982], ["Ge", 0.1376, 0.8676, 0.4105], ["Ge", 0.3697, 0.6146, 0.4081], ["Ge", 0.6496, 0.3571, 0.4092], ["Ge", 0.8951, 0.1053, 0.4038], ["Ge", 0.6203, 0.8774, 0.4003], ["Ge", 0.8791, 0.6233, 0.3943], ["Ge", 0.9965, 0.2451, 0.357], ["Ge", 0.2519, 0.9957, 0.3595], ["Ge", 0.0076, 0.7606, 0.3584], ["Ge", 0.2504, 0.4989, 0.3579], ["Ge", 0.5088, 0.2584, 0.3583], ["Ge", 0.7531, 0.9986, 0.3578], ["Ge", 0.4921, 0.7458, 0.3596], ["Ge", 0.7456, 0.4937, 0.3573], ["Ge", 0.125, 0.125, 0.3125], ["Ge", 0.375, 0.375, 0.3125], ["Ge", 0.125, 0.625, 0.3125], ["Ge", 0.375, 0.875, 0.3125], ["Ge", 0.625, 0.125, 0.3125], ["Ge", 0.875, 0.375, 0.3125], ["Ge", 0.625, 0.625, 0.3125], ["Ge", 0.875, 0.875, 0.3125], ["Ge", 0.0, 0.0, 0.2679], ["Ge", 0.25, 0.25, 0.2679], ["Ge", 0.0, 0.5, 0.2679], ["Ge", 0.25, 0.75, 0.2679], ["Ge", 0.5, 0.0, 0.2679], ["Ge", 0.75, 0.25, 0.2679], ["Ge", 0.5, 0.5, 0.2679], ["Ge", 0.75, 0.75, 0.2679], ["Ge", 0.125, 0.375, 0.2232], ["Ge", 0.375, 0.125, 0.2232], ["Ge", 0.125, 0.875, 0.2232], ["Ge", 0.375, 0.625, 0.2232], ["Ge", 0.625, 0.375, 0.2232], ["Ge", 0.875, 0.125, 0.2232], ["Ge", 0.625, 0.875, 0.2232], ["Ge", 0.875, 0.625, 0.2232], ["Ge", 0.0, 0.25, 0.1786], ["Ge", 0.25, 0.0, 0.1786], ["Ge", 0.0, 0.75, 0.1786], ["Ge", 0.25, 0.5, 0.1786], ["Ge", 0.5, 0.25, 0.1786], ["Ge", 0.75, 0.0, 0.1786], ["Ge", 0.5, 0.75, 0.1786], ["Ge", 0.75, 0.5, 0.1786], ["Ge", 0.125, 0.125, 0.1339], ["Ge", 0.375, 0.375, 0.1339], ["Ge", 0.125, 0.625, 0.1339], ["Ge", 0.375, 0.875, 0.1339], ["Ge", 0.625, 0.125, 0.1339], ["Ge", 0.875, 0.375, 0.1339], ["Ge", 0.625, 0.625, 0.1339], ["Ge", 0.875, 0.875, 0.1339], ["Ge", 0.9995, 0.0022, 0.0936], ["Ge", 0.2458, 0.2604, 0.0874], ["Ge", 1.0, 0.5034, 0.0851], ["Ge", 0.2505, 0.7499, 0.0884], ["Ge", 0.4984, 0.0058, 0.0873], ["Ge", 0.7481, 0.2516, 0.0887], ["Ge", 0.4971, 0.4993, 0.0913], ["Ge", 0.7519, 0.7485, 0.0883], ["Ge", 0.1348, 0.3933, 0.037], ["Ge", 0.3757, 0.1401, 0.0437], ["Ge", 0.119, 0.8812, 0.0494], ["Ge", 0.3782, 0.6217, 0.0457], ["Ge", 0.6205, 0.3809, 0.0461], ["Ge", 0.8793, 0.1224, 0.0492], ["Ge", 0.6321, 0.8806, 0.0452], ["Ge", 0.8691, 0.6251, 0.0391], ["Ge", 0.0057, 0.2438, 0.0056], ["Ge", 0.2259, 0.0268, 0.0072], ["Ge", 0.9837, 0.7791, 0.0032], ["Ge", 0.2847, 0.5086, 0.9877], ["Ge", 0.4833, 0.2835, 0.9976], ["Ge", 0.7794, 0.9821, 0.0023], ["Ge", 0.5144, 0.7422, 0.0063], ["Ge", 0.7136, 0.517, 0.9961], ["O", 0.6572, 0.3815, 0.7431], ["Al", 0.1916, 0.5415, 0.6088], ["O", 0.2099, 0.7214, 0.5102], ["O", 0.4253, 0.6545, 0.6827], ["Al", 0.4612, 0.8275, 0.5734], ["Al", 0.5028, 0.5412, 0.7081], ["O", 0.265, 0.0084, 0.9539], ["O", 0.1351, 0.4463, 0.6985], ["Al", 0.0063, 0.3582, 0.9074], ["O", 0.5392, 0.7276, 0.6048], ["O", 0.4526, 0.0087, 0.4914], ["O", 0.3281, 0.543, 0.858], ["O", 0.8076, 0.8686, 0.8447], ["O", 0.409, 0.4131, 0.9759], ["Al", 0.841, 0.7137, 0.5394], ["O", 0.1277, 0.173, 0.5684], ["O", 0.0297, 0.1953, 0.911], ["Al", 0.9041, 0.6868, 0.7592], ["O", 0.5282, 0.2284, 0.9476], ["O", 0.6922, 0.6285, 0.5445], ["O", 0.8781, 0.8768, 0.9773], ["O", 0.1426, 0.1486, 0.467], ["Al", 0.4069, 0.3792, 0.6092], ["Al", 0.6386, 0.6704, 0.9164], ["Al", 0.6337, 0.3178, 0.6924], ["O", 0.8198, 0.5666, 0.7831], ["Al", 0.3196, 0.9839, 0.6899], ["O", 0.9991, 0.3264, 0.5432], ["Al", 0.9384, 0.1766, 0.7839], ["O", 0.1453, 0.6586, 0.6424], ["O", 0.5338, 0.4248, 0.6728], ["Al", 0.0427, 0.0949, 0.6996], ["O", 0.4053, 0.8097, 0.978], ["Al", 0.7099, 0.3836, 0.8998], ["Al", 0.0351, 0.0568, 0.8706], ["O", 0.5096, 0.9981, 0.9363], ["Al", 0.0737, 0.6335, 0.5262], ["O", 0.8842, 0.4192, 0.4688], ["O", 0.0956, 0.1755, 0.6556], ["O", 0.9078, 0.0133, 0.9046], ["O", 0.3487, 0.5312, 0.6141], ["O", 0.6747, 0.1106, 0.5543], ["O", 0.4695, 0.0221, 0.6725], ["Al", 0.6559, 0.8832, 0.856], ["Al", 0.4168, 0.6667, 0.6271], ["Al", 0.8805, 0.4463, 0.8182], ["O", 0.9146, 0.5688, 0.534], ["O", 0.5085, 0.2301, 0.5278], ["O", 0.9354, 0.7173, 0.9067], ["O", 0.1343, 0.3959, 0.6198], ["O", 0.0948, 0.7379, 0.9693], ["O", 0.8672, 0.3955, 0.8819], ["O", 0.1574, 0.6724, 0.8716], ["Al", 0.5302, 0.0709, 0.7254], ["O", 0.5154, 0.2219, 0.7098], ["O", 0.9125, 0.2808, 0.9632], ["Al", 0.4842, 0.5226, 0.8607], ["O", 0.9254, 0.0126, 0.7802], ["O", 0.0474, 0.188, 0.7433], ["O", 0.5387, 0.396, 0.8871], ["Al", 0.8808, 0.4145, 0.5249], ["Al", 0.1443, 0.341, 0.5672], ["O", 0.7457, 0.2418, 0.6698], ["O", 0.3225, 0.3353, 0.4744], ["O", 0.4168, 0.7583, 0.7602], ["O", 0.2296, 0.1969, 0.8045], ["O", 0.9932, 0.7664, 0.539], ["O", 0.2439, 0.8445, 0.8045], ["Al", 0.6183, 0.7201, 0.5089], ["Al", 0.3807, 0.894, 0.7899], ["O", 0.5724, 0.1607, 0.7872], ["O", 0.0336, 0.9084, 0.8499], ["Al", 0.5328, 0.0743, 0.5319], ["O", 0.9658, 0.3379, 0.7955], ["O", 0.7631, 0.7774, 0.4914], ["O", 0.0192, 0.1627, 0.8314], ["O", 0.1882, 0.0405, 0.717], ["Al", 0.8184, 0.978, 0.7419], ["Al", 0.4282, 0.2915, 0.9091], ["O", 0.4257, 0.1967, 0.8644], ["O", 0.1926, 0.0716, 0.881], ["O", 0.619, 0.6372, 0.4593], ["Al", 0.1592, 0.519, 0.8456], ["O", 0.7981, 0.1801, 0.7636], ["Al", 0.8618, 0.8561, 0.8984], ["Al", 0.7688, 0.0107, 0.5813], ["Al", 0.5368, 0.0623, 0.6249], ["Al", 0.9802, 0.1633, 0.5386], ["O", 0.7124, 0.4204, 0.955], ["O", 0.0867, 0.9225, 0.6013], ["O", 0.2602, 0.2769, 0.7225], ["O", 0.0115, 0.5116, 0.9275], ["O", 0.6805, 0.022, 0.7181], ["O", 0.7277, 0.2205, 0.9037], ["O", 0.6481, 0.104, 0.4661], ["Al", 0.9213, 0.8784, 0.8073], ["O", 0.496, 0.7913, 0.5218], ["O", 0.6956, 0.024, 0.6306], ["O", 0.2687, 0.8335, 0.685], ["Al", 0.1055, 0.302, 0.8199], ["Al", 0.3232, 0.723, 0.7179], ["Al", 0.5235, 0.1048, 0.8344], ["O", 0.5394, 0.4111, 0.5811], ["O", 0.5606, 0.5672, 0.8152], ["Al", 0.6257, 0.4908, 0.5467], ["Al", 0.8606, 0.1563, 0.927], ["O", 0.7435, 0.074, 0.9593], ["O", 0.9658, 0.6481, 0.7123], ["O", 0.1195, 0.1385, 0.9855], ["Al", 0.9767, 0.9136, 0.5592], ["O", 0.5336, 0.2135, 0.613], ["O", 0.0077, 0.7492, 0.7967], ["Al", 0.6864, 0.2664, 0.781], ["O", 0.9138, 0.0673, 0.5779], ["Al", 0.1738, 0.3189, 0.6668], ["O", 0.6952, 0.8131, 0.9062], ["Al", 0.1398, 0.0772, 0.6119], ["Al", 0.3862, 0.9113, 0.9361], ["Al", 0.2316, 0.4667, 0.7441], ["O", 0.1806, 0.441, 0.7958], ["O", 0.2579, 0.0025, 0.6365], ["O", 0.2867, 0.2627, 0.9285], ["O", 0.3321, 0.8191, 0.8976], ["O", 0.7356, 0.5674, 0.8933], ["Al", 0.6183, 0.2638, 0.5688], ["O", 0.3298, 0.3143, 0.6517], ["Al", 0.8954, 0.5669, 0.8904], ["Al", 0.6171, 0.1007, 0.9234], ["O", 0.1448, 0.5246, 0.5567], ["Al", 0.4071, 0.3437, 0.5196], ["O", 0.8989, 0.0333, 0.6941], ["O", 0.3883, 0.4566, 0.7331], ["O", 0.8176, 0.8656, 0.5665], ["Al", 0.2101, 0.844, 0.6298], ["O", 0.0819, 0.5938, 0.4682], ["O", 0.9836, 0.546, 0.8431], ["O", 0.3107, 0.3449, 0.563], ["Al", 0.4006, 0.3233, 0.7012], ["O", 0.4009, 0.0121, 0.8258], ["O", 0.2499, 0.586, 0.9401], ["O", 0.4022, 0.9924, 0.7441], ["O", 0.1234, 0.3765, 0.8692], ["O", 0.5633, 0.8259, 0.8162], ["Al", 0.1266, 0.7924, 0.8317], ["O", 0.2134, 0.6245, 0.732], ["O", 0.01, 0.0099, 0.5114], ["O", 0.6233, 0.6482, 0.9742], ["Al", 0.187, 0.1486, 0.9303], ["Al", 0.7612, 0.0928, 0.6747], ["O", 0.7247, 0.3849, 0.817], ["O", 0.6255, 0.0341, 0.867], ["Al", 0.3301, 0.6678, 0.8962], ["Al", 0.6756, 0.5043, 0.779], ["O", 0.5104, 0.4702, 0.5043], ["O", 0.6037, 0.6111, 0.7424], ["O", 0.3254, 0.7799, 0.6007], ["Al", 0.5426, 0.6999, 0.7845], ["O", 0.8578, 0.1978, 0.5016], ["Al", 0.0863, 0.6513, 0.9245], ["O", 0.8256, 0.8273, 0.7587], ["O", 0.4913, 0.9838, 0.5779], ["Al", 0.2003, 0.1626, 0.7517], ["Al", 0.2987, 0.1152, 0.8452], ["O", 0.7333, 0.3764, 0.5455], ["Al", 0.0966, 0.6023, 0.6931], ["O", 0.495, 0.6398, 0.8983]]}, "structure_after_r2scan": {"lattice_angstrom": [[11.361, 0.0, 0.0], [0.0, 11.361, 0.0], [0.0, 0.0, 31.808]], "sites_fractional": [["Ge", 0.0481, 0.0256, 0.4551], ["Ge", 0.2451, 0.2412, 0.4383], ["Ge", 0.9868, 0.4931, 0.4369], ["Ge", 0.2119, 0.7004, 0.4552], ["Ge", 0.5241, 0.0283, 0.4418], ["Ge", 0.7717, 0.2044, 0.4529], ["Ge", 0.5228, 0.5041, 0.4465], ["Ge", 0.7373, 0.731, 0.4355], ["Ge", 0.1207, 0.369, 0.3978], ["Ge", 0.3821, 0.1269, 0.3971], ["Ge", 0.1362, 0.8668, 0.4101], ["Ge", 0.3662, 0.6107, 0.4076], ["Ge", 0.6476, 0.3593, 0.409], ["Ge", 0.8956, 0.1078, 0.4028], ["Ge", 0.6204, 0.8762, 0.3993], ["Ge", 0.8773, 0.6231, 0.3935], ["Ge", 0.9962, 0.2446, 0.3556], ["Ge", 0.2507, 0.995, 0.3584], ["Ge", 0.0063, 0.7606, 0.3576], ["Ge", 0.2479, 0.4974, 0.3567], ["Ge", 0.5086, 0.2582, 0.3575], ["Ge", 0.7537, 0.999, 0.3571], ["Ge", 0.4908, 0.7443, 0.359], ["Ge", 0.7439, 0.4927, 0.3565], ["Ge", 0.125, 0.125, 0.3125], ["Ge", 0.375, 0.375, 0.3125], ["Ge", 0.125, 0.625, 0.3125], ["Ge", 0.375, 0.875, 0.3125], ["Ge", 0.625, 0.125, 0.3125], ["Ge", 0.875, 0.375, 0.3125], ["Ge", 0.625, 0.625, 0.3125], ["Ge", 0.875, 0.875, 0.3125], ["Ge", 0.0, 0.0, 0.2679], ["Ge", 0.25, 0.25, 0.2679], ["Ge", 0.0, 0.5, 0.2679], ["Ge", 0.25, 0.75, 0.2679], ["Ge", 0.5, 0.0, 0.2679], ["Ge", 0.75, 0.25, 0.2679], ["Ge", 0.5, 0.5, 0.2679], ["Ge", 0.75, 0.75, 0.2679], ["Ge", 0.125, 0.375, 0.2232], ["Ge", 0.375, 0.125, 0.2232], ["Ge", 0.125, 0.875, 0.2232], ["Ge", 0.375, 0.625, 0.2232], ["Ge", 0.625, 0.375, 0.2232], ["Ge", 0.875, 0.125, 0.2232], ["Ge", 0.625, 0.875, 0.2232], ["Ge", 0.875, 0.625, 0.2232], ["Ge", 0.0, 0.25, 0.1786], ["Ge", 0.25, 0.0, 0.1786], ["Ge", 0.0, 0.75, 0.1786], ["Ge", 0.25, 0.5, 0.1786], ["Ge", 0.5, 0.25, 0.1786], ["Ge", 0.75, 0.0, 0.1786], ["Ge", 0.5, 0.75, 0.1786], ["Ge", 0.75, 0.5, 0.1786], ["Ge", 0.125, 0.125, 0.1339], ["Ge", 0.375, 0.375, 0.1339], ["Ge", 0.125, 0.625, 0.1339], ["Ge", 0.375, 0.875, 0.1339], ["Ge", 0.625, 0.125, 0.1339], ["Ge", 0.875, 0.375, 0.1339], ["Ge", 0.625, 0.625, 0.1339], ["Ge", 0.875, 0.875, 0.1339], ["Ge", 0.0026, 0.9972, 0.0942], ["Ge", 0.2463, 0.2593, 0.087], ["Ge", 0.9996, 0.5028, 0.0853], ["Ge", 0.2516, 0.7491, 0.0885], ["Ge", 0.4996, 0.0048, 0.0876], ["Ge", 0.7495, 0.2491, 0.0891], ["Ge", 0.4981, 0.4966, 0.0905], ["Ge", 0.7516, 0.7482, 0.0887], ["Ge", 0.1301, 0.3894, 0.0361], ["Ge", 0.3753, 0.1365, 0.043], ["Ge", 0.1209, 0.8786, 0.048], ["Ge", 0.3769, 0.62, 0.0451], ["Ge", 0.6213, 0.3755, 0.0449], ["Ge", 0.8776, 0.1133, 0.0507], ["Ge", 0.6311, 0.8784, 0.0449], ["Ge", 0.8677, 0.6237, 0.0393], ["Ge", 0.0019, 0.2331, 0.0079], ["Ge", 0.2257, 0.0249, 0.0058], ["Ge", 0.983, 0.7756, 0.003], ["Ge", 0.283, 0.5053, 0.9876], ["Ge", 0.481, 0.2806, 0.9969], ["Ge", 0.7788, 0.9767, 0.0012], ["Ge", 0.5131, 0.7406, 0.0059], ["Ge", 0.7117, 0.5153, 0.9958], ["O", 0.6588, 0.3727, 0.7416], ["Al", 0.1781, 0.5464, 0.6078], ["O", 0.2081, 0.7229, 0.5082], ["O", 0.4211, 0.6563, 0.6812], ["Al", 0.452, 0.8264, 0.571], ["Al", 0.4993, 0.5421, 0.7059], ["O", 0.2628, 0.0072, 0.9526], ["O", 0.1297, 0.4495, 0.6968], ["Al", 0.0103, 0.3664, 0.9008], ["O", 0.5294, 0.7267, 0.6025], ["O", 0.4545, 0.0082, 0.4895], ["O", 0.3292, 0.5398, 0.8569], ["O", 0.8129, 0.8781, 0.8464], ["O", 0.4094, 0.4126, 0.9774], ["Al", 0.837, 0.7152, 0.5375], ["O", 0.1199, 0.1763, 0.5674], ["O", 0.0284, 0.2166, 0.9161], ["Al", 0.8947, 0.6882, 0.7593], ["O", 0.527, 0.2253, 0.9469], ["O", 0.6859, 0.6279, 0.5431], ["O", 0.8766, 0.8705, 0.9758], ["O", 0.1428, 0.1484, 0.4657], ["Al", 0.391, 0.3903, 0.6057], ["Al", 0.6383, 0.6697, 0.9158], ["Al", 0.63, 0.3139, 0.6904], ["O", 0.8134, 0.5646, 0.7827], ["Al", 0.3141, 0.9861, 0.6877], ["O", 0.9927, 0.3291, 0.5409], ["Al", 0.9393, 0.1719, 0.7846], ["O", 0.1342, 0.6624, 0.6418], ["O", 0.5319, 0.4241, 0.6719], ["Al", 0.0372, 0.0962, 0.6992], ["O", 0.4059, 0.8097, 0.9771], ["Al", 0.7095, 0.3796, 0.8993], ["Al", 0.0356, 0.0507, 0.8689], ["O", 0.5039, 0.9969, 0.933], ["Al", 0.0697, 0.6372, 0.5238], ["O", 0.8797, 0.4218, 0.467], ["O", 0.0881, 0.178, 0.6547], ["O", 0.9178, 0.0164, 0.9062], ["O", 0.3359, 0.5379, 0.6126], ["O", 0.6682, 0.1058, 0.5513], ["O", 0.4648, 0.0203, 0.6713], ["Al", 0.6601, 0.8813, 0.8557], ["Al", 0.4067, 0.6715, 0.626], ["Al", 0.8756, 0.444, 0.8169], ["O", 0.909, 0.5715, 0.5311], ["O", 0.5003, 0.2285, 0.5275], ["O", 0.937, 0.7177, 0.905], ["O", 0.1275, 0.398, 0.6181], ["O", 0.0924, 0.7315, 0.9689], ["O", 0.8642, 0.3942, 0.8802], ["O", 0.1565, 0.6677, 0.8698], ["Al", 0.5245, 0.0714, 0.7243], ["O", 0.5089, 0.2214, 0.708], ["O", 0.8848, 0.2503, 0.9731], ["Al", 0.4856, 0.5196, 0.8598], ["O", 0.9388, 0.0092, 0.7786], ["O", 0.046, 0.1898, 0.7431], ["O", 0.5394, 0.3924, 0.8862], ["Al", 0.8738, 0.4171, 0.5231], ["Al", 0.1357, 0.3441, 0.5656], ["O", 0.7432, 0.2351, 0.67], ["O", 0.3237, 0.3355, 0.4715], ["O", 0.4173, 0.7619, 0.7591], ["O", 0.2262, 0.1952, 0.8025], ["O", 0.9894, 0.7694, 0.5359], ["O", 0.2351, 0.8377, 0.8005], ["Al", 0.6125, 0.7195, 0.5075], ["Al", 0.3671, 0.896, 0.7864], ["O", 0.566, 0.1548, 0.785], ["O", 0.0376, 0.9058, 0.849], ["Al", 0.523, 0.0731, 0.5322], ["O", 0.9611, 0.335, 0.794], ["O", 0.7575, 0.7758, 0.4895], ["O", 0.0157, 0.1653, 0.8333], ["O", 0.1827, 0.0411, 0.715], ["Al", 0.8137, 0.9892, 0.7446], ["Al", 0.4297, 0.2871, 0.9074], ["O", 0.4239, 0.1935, 0.8624], ["O", 0.1875, 0.0793, 0.8813], ["O", 0.6122, 0.6379, 0.4573], ["Al", 0.1642, 0.5179, 0.8429], ["O", 0.794, 0.1603, 0.7676], ["Al", 0.8632, 0.8576, 0.9002], ["Al", 0.7631, 0.0089, 0.5788], ["Al", 0.5347, 0.0575, 0.624], ["Al", 0.9734, 0.1656, 0.5366], ["O", 0.7138, 0.423, 0.9537], ["O", 0.08, 0.9256, 0.5993], ["O", 0.2562, 0.2779, 0.7193], ["O", 0.01, 0.5107, 0.9253], ["O", 0.6747, 0.0213, 0.7172], ["O", 0.7269, 0.2173, 0.9039], ["O", 0.6483, 0.1092, 0.4607], ["Al", 0.921, 0.878, 0.8066], ["O", 0.4889, 0.7899, 0.5197], ["O", 0.6927, 0.0164, 0.6287], ["O", 0.2656, 0.8352, 0.6832], ["Al", 0.1043, 0.303, 0.8164], ["Al", 0.3208, 0.7257, 0.7167], ["Al", 0.5187, 0.0974, 0.8325], ["O", 0.5279, 0.41, 0.5793], ["O", 0.5571, 0.5626, 0.8135], ["Al", 0.6184, 0.4907, 0.5461], ["Al", 0.8584, 0.1554, 0.9288], ["O", 0.7387, 0.059, 0.9566], ["O", 0.9584, 0.6481, 0.7128], ["O", 0.1206, 0.1378, 0.9855], ["Al", 0.9722, 0.9159, 0.5567], ["O", 0.5405, 0.2071, 0.6126], ["O", 0.0009, 0.7449, 0.7968], ["Al", 0.6837, 0.2584, 0.78], ["O", 0.9067, 0.0682, 0.5752], ["Al", 0.1681, 0.3211, 0.6653], ["O", 0.6971, 0.8121, 0.9062], ["Al", 0.132, 0.0804, 0.6107], ["Al", 0.382, 0.9092, 0.9347], ["Al", 0.2284, 0.4694, 0.7412], ["O", 0.1787, 0.4419, 0.7927], ["O", 0.2506, 0.006, 0.635], ["O", 0.2891, 0.2656, 0.928], ["O", 0.3286, 0.814, 0.8969], ["O", 0.7346, 0.5685, 0.8917], ["Al", 0.613, 0.2612, 0.5676], ["O", 0.3248, 0.3181, 0.6485], ["Al", 0.8928, 0.569, 0.8884], ["Al", 0.6153, 0.0964, 0.9218], ["O", 0.1353, 0.529, 0.5556], ["Al", 0.4029, 0.3445, 0.5178], ["O", 0.8941, 0.0343, 0.6944], ["O", 0.3836, 0.4579, 0.7303], ["O", 0.8139, 0.8649, 0.5641], ["Al", 0.2024, 0.8487, 0.6284], ["O", 0.0803, 0.5956, 0.4661], ["O", 0.9814, 0.541, 0.8417], ["O", 0.3011, 0.3499, 0.5598], ["Al", 0.3975, 0.325, 0.6979], ["O", 0.3926, 0.0073, 0.8247], ["O", 0.2502, 0.5827, 0.9395], ["O", 0.3928, 0.9965, 0.7425], ["O", 0.1296, 0.376, 0.8654], ["O", 0.5742, 0.8174, 0.8166], ["Al", 0.1225, 0.7862, 0.8301], ["O", 0.2098, 0.6275, 0.7303], ["O", 0.0063, 0.0129, 0.5092], ["O", 0.6232, 0.6478, 0.9738], ["Al", 0.1817, 0.1585, 0.9304], ["Al", 0.7563, 0.0857, 0.6732], ["O", 0.7217, 0.3783, 0.8153], ["O", 0.6236, 0.0323, 0.8652], ["Al", 0.3311, 0.6629, 0.8959], ["Al", 0.671, 0.4981, 0.7772], ["O", 0.5063, 0.4698, 0.5026], ["O", 0.6, 0.6072, 0.741], ["O", 0.3161, 0.7832, 0.5989], ["Al", 0.5429, 0.6989, 0.7836], ["O", 0.8531, 0.2012, 0.4991], ["Al", 0.086, 0.6496, 0.923], ["O", 0.8201, 0.8328, 0.7605], ["O", 0.4822, 0.9819, 0.5772], ["Al", 0.2002, 0.1628, 0.7492], ["Al", 0.2944, 0.1159, 0.8442], ["O", 0.7265, 0.3768, 0.5446], ["Al", 0.0894, 0.606, 0.6928], ["O", 0.4948, 0.6358, 0.8979]]}, "definitions": "The barrier for holes is the channel's valence edge less the insulator's, and that for electrons is the insulator's conduction edge less the channel's. By our own rule, the glass's valence edge passes over one filled level for every 20 anions, which in oxides usually puts it 0.2 to 0.7 eV under the highest, and with nitrogen can put it further. Its conduction edge passes over up to as many empty levels that are spread over fewer than ten atoms.", "run_times": ["r²SCAN and HSE06 on the channel's crystal in our DFT code (8 atoms): 44 s on 16 vCPUs (Intel Xeon).", "melt, quench and vibrations of the glass with PET-MAD, 6 runs (125 atoms): 1,840 to 2,189 s each on 4 vCPUs (Intel Xeon).", "r²SCAN relaxation of the glass in our DFT code, 6 runs (125 atoms): 111 to 282 s each on 16 vCPUs (AMD EPYC, Intel Xeon).", "levels of the glass in our DFT code, once with HSE06 and twice with dielectric-dependent PBE0, 6 runs (125 atoms): 141 to 354 s each on 16 vCPUs (AMD EPYC, Intel Xeon).", "melt and quench of the insulator on the channel with PET-MAD, 10 runs (254 atoms): 666 to 2,299 s each on 16 vCPUs (AMD EPYC, Intel Xeon).", "r²SCAN relaxation of the stack in our DFT code, 10 runs (254 atoms): 163 to 1,017 s each on 16 vCPUs (AMD EPYC, Intel Xeon)."]}